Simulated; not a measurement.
{"formula": "Li3TaO4", "space_group": "C2/c", "property": "point defect", "of": {"defect": "Mg on Li's site", "site": ["Li", "8f", 0.0413, 0.1023, 0.1251]}, "method": {"name": "HSE06 supercell at one k-point, with the atoms held where r²SCAN left them after a search in PBEsol, and corrected for its size", "program": "VASP 6.6.1, with our DFT code for the band gap and the permittivities, and pydefect 0.10.1 for the correction", "known_error": "Twenty donors' levels were 0.13 eV from measured ones on average, but the eight deeper than 0.1 eV were 0.3 off and the worst 1.2."}, "notes": ["The remaining notes are on the crystal's structure and ground state.", "In a wide-gap oxide of Ti, V, Nb, Ta, Mo or W, the gap in r²SCAN is typically 0 to 15% below the measured edge of absorption, by our tests."], "caution": "Some of these results are doubtful; see the notes after them.", "values": {"host_band_gap_eV": 6.21, "stable_charges": [1, -1, -3], "further_charges_may_be_stable": true, "transition_levels": [{"charges": "+1/-1", "above_valence_band_eV": 5.24, "below_conduction_band_eV": 0.97}, {"charges": "-1/-3", "above_valence_band_eV": 5.57, "below_conduction_band_eV": 0.64}]}, "structure": {"cell": {"a": 8.478, "b": 8.494, "c": 9.28, "beta": 117.06}, "sites": [["Li", "8f", 0.0413, 0.1023, 0.1251], ["Li", "8f", 0.1809, 0.3767, 0.3637], ["Li", "8f", 0.1869, 0.1186, 0.8862], ["Ta", "8f", 0.0796, 0.3583, 0.6248], ["O", "8f", 0.0578, 0.3904, 0.1126], ["O", "8f", 0.0606, 0.1372, 0.6179], ["O", "8f", 0.1657, 0.3762, 0.8625], ["O", "8f", 0.1956, 0.1249, 0.3678]], "relaxed_in": "r²SCAN", "starting_structure": "a measured one from the Crystallography Open Database"}, "ground_state": {"method": "r²SCAN", "program": "our DFT code", "energy_above_hull_meV_per_atom": 0, "magnetic_order": "none"}, "notes_on_the_results": {"notes": ["Charges from +1 to −3 were calculated, in a supercell of 128 atoms whose images lie 9.3 Å apart. There, at one mean-value k-point, away from Γ, VASP relaxed 19 defect structures with PBEsol, and then, with r²SCAN, the best at each charge that the defect held. A relaxation stops, often at its first step in the second functional, once it is predicted to gain under 4 meV more in the first or 8 meV in the second, and that gain is counted. One that runs out of steps may have up to 50 meV left. The size correction (after Kumagai and Oba) uses a static permittivity of 14 to 21 by axis. Of three sites it is on the one that is lowest at a charge of +1, by 0.09 and 0.14 eV in PBEsol. Its other charges were started only there, and on another site its levels may differ.", "VASP then ran HSE06 on six of the defect's structures and on the perfect cell, with the atoms held. Those are the states that were stable in r²SCAN or might become so, and the hybrid hasn't tested any other charge. The valence-band top is the perfect cell's highest level, moved by r²SCAN's step from its k-point to the true top, and the gap of 6.2 eV is HSE06's by our DFT code. These values leave out spin–orbit coupling, which narrows the ground state's gap by 0.05 eV.", "As the Fermi level rises through the gap, the defect's charge goes from +1 to −1, then −3. (+1/−1) lies 5.24 eV above the valence-band top and 0.97 eV below the conduction-band bottom. It takes more than one electron at once, but there the charge 0 lies 0.08 eV higher, so near that a negative U isn't shown. (−1/−3) lies 5.57 eV above the valence-band top and 0.64 eV below the conduction-band bottom. It takes more than one electron at once, but there the charge −2 lies 0.08 eV higher, so near that a negative U isn't shown.", "Counting from the valence-band top, the study from r²SCAN's energies, in the same gap, has (+1/0) at 4.85 eV; (0/−3) unsettled at 5.62 eV. That study's energy at a charge of 0 isn't plain r²SCAN's, whose self-interaction tends to spread a carrier. The trapped electron's energy is taken from its orbital, as calculated in the same structure without that carrier.", "At a charge of +1, it has 6 O at 2.01 to 2.28 Å, where Li had 6 O at 2.04 to 2.46 Å. At a charge of −1, it has 6 O at 1.98 to 2.29 Å, where Li had 6 O at 2.04 to 2.46 Å. At a charge of −3, it has 6 O at 2.02 to 2.15 Å, where Li had 6 O at 2.04 to 2.46 Å.", "With self-interaction taken out, the study in r²SCAN traps an electron 1.36 eV from the conduction-band bottom, at a charge of 0. Methods can differ by half an eV or more on such a carrier, even on one structure.", "This Mg has its usual valence at a charge of +1, so at −1 and −3 the last electrons may be trapped on the host's atoms beside it, or lie in its own 3s shell. Only the nearest neighbours are listed, so longer bonds may be left out.", "In the study in r²SCAN, the last electron at a charge of −3 is bound hardly more deeply, if at all, than one that traps itself in the perfect crystal, which gains 1.01 eV with its self-interaction avoided. So it may belong or pass to the host, and that charge may not be stable. In such a compound of Ta, HSE06's gap may be too wide as well as too narrow, and the levels' depths err with it."]}, "run_times": {"this_property": ["Our DFT code, r²SCAN single point (32 atoms, 32 k-points): 11 s on 4 vCPUs (AMD EPYC).", "Our DFT code, HSE06 single point with band energies (32 atoms, 18 k-points, bands at 3 k-points): 64 s on 16 vCPUs (AMD EPYC).", "Our DFT code, r²SCAN single point with band energies (32 atoms, 72 k-points, bands at 4 k-points): 7 s on 16 vCPUs (AMD EPYC).", "Our DFT code, r²SCAN DFPT Γ-point phonons, permittivity and Born charges with their ground state (32 atoms, 32 k-points, further k-points of its own for the field's response): 52 s on 16 vCPUs (AMD EPYC).", "pydefect, finite-size charge corrections, 28 runs: 2 to 4 s each on 4 vCPUs, summing to 85 s.", "Its runs, timed or not, include those on the perfect crystal, and the semilocal search for the defect's structures."]}}